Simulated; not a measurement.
{"formula": "TlAgHfS3", "space_group": "P2_1/m", "property": "refractive index and optical absorption", "method": {"name": "r²SCAN by independent particles, moved to HSE06's gap, without excitons, local fields, phonons or spin–orbit coupling", "program": "dft", "known_error": "In our tests on 54 crystals with direct gaps over 1.2 eV, it missed the refractive index measured below the gap by 3% on average, while Abbe numbers were about a quarter too high, and absorption near the edge was often only half the measured."}, "notes": ["If p, d or f levels of Tl form a band edge, spin–orbit coupling mixes them, which can brighten a weak or forbidden transition, though not one that parity forbids, and can shrink the spread between polarisations.", "The onsets share the error of HSE06's gap. In our tests on nine compounds of Cu with an early transition metal, HSE06 was usually too wide, by 0.3 eV on average, and in two such oxides of Ag it was within 0.25.", "Coordinates of k are in the reciprocal axes of the conventional cell.", "The remaining notes are on the crystal's structure and ground state.", "r²SCAN puts Cu's and Ag's filled d levels too high, so such a compound's gap is typically 0.6 to 1.1 eV too narrow, and can close."], "caution": "Some of these results are doubtful; see the notes after them.", "structure": {"cell": {"a": 7.929, "b": 3.785, "c": 9.856, "beta": 109.16}, "sites": [["Tl", "2e", 0.2256, 0.25, 0.1979], ["Ag", "2e", 0.4464, 0.25, 0.8903], ["Hf", "2e", 0.81, 0.25, 0.3469], ["S", "2e", 0.3948, 0.25, 0.628], ["S", "2e", 0.7713, 0.25, 0.0838], ["S", "2e", 0.9534, 0.25, 0.626]], "relaxed_in": "r²SCAN", "starting_structure": "a calculated one from the Open Quantum Materials Database"}, "values": {"refractive_index_at_long_wavelengths": 2.73, "electronic_permittivity": 7.48, "refractive_index_at_589_nm": 3.02, "refractive_index_at_589_nm_by_polarisation": {"at 6° from a": 2.91, "along b": 3.07, "nearly perpendicular to the ab plane": 3.1}, "birefringence_at_long_wavelengths": 0.113, "birefringence_at_589_nm": 0.189, "abbe_number": null, "onset_of_direct_absorption_at_1_per_μm_eV": 2.3, "onset_above_band_gap_eV": 0.37, "onset_of_direct_absorption_at_10_per_μm_eV": 3.07, "direct_absorption_at_589_nm_per_μm": 0.045, "efficiency_of_an_ideal_solar_cell_0.5_μm_thick_by_direct_absorption_percent": 13.4}, "ground_state": {"method": "r²SCAN", "program": "dft", "energy_above_hull_meV_per_atom": 9, "magnetic_order": "none"}, "notes_on_the_results": {"notes": ["Every transition is moved up by 0.57 eV, which makes the least direct gap 2.03 eV, as in HSE06. The band gap in HSE06 is 1.94 eV, and without phonons nothing is absorbed between the two.", "The transition across r²SCAN's least direct gap, at a point near k = (0, 0, 0.22), is forbidden or nearly so: its Kane energy 2|p|²/m is under 0.01 eV. The first transition at that point whose mean Kane energy is 1 eV or more lies 1.50 eV higher.", "Some polarisation reaches 1 per μm at 2.27 eV, and at 2.71 eV all of them do, a spread of 0.44 eV. The first polarisation lies along b and the last at 13° from a, 90° apart.", "Up to 9 eV, the mean ε₂, smoothed by 0.1 eV, has a peak of 12 at 4.0 eV.", "Light of 589 nm lies above the direct gap, so the index there is the real part of a complex one, which we haven't tested and which can change fast with the wavelength. The mean index rises by 0.2566 from 656 to 486 nm, for an Abbe number of 7.9, which doesn't count, since the crystal absorbs at or near those wavelengths.", "Sunlight (AM1.5G) offers 16.0 mA/cm² above the band gap of 1.94 eV, of which a film 500 nm thick on a mirror, with no reflection at its front, absorbs 9.0 by direct transitions. With only the radiative loss of a perfect absorber with that gap, a film's efficiency would be 13.4%."]}, "run_times": {"this_property": ["HSE06 single point with band energies (12 atoms, 70 k-points, bands at 6 k-points): 90 s on 16 vCPUs (Intel Xeon).", "r²SCAN single point with independent-particle optics (12 atoms, 60 k-points, 30-point k-mesh for the optics, 139 bands, k·p interpolation between the k-points): 77 s on 4 vCPUs (Intel Xeon).", "r²SCAN single point with independent-particle optics (12 atoms, 60 k-points, 1 k-point for the optics, 28 empty bands): 30 s on 4 vCPUs (Intel Xeon).", "Together these used 31 vCPU-minutes."]}}